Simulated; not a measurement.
{"formula": "ZnSnN2", "space_group": "Pna2_1", "property": "electronic permittivity and Born charges", "method": {"name": "HSE06 perturbation theory, with the ions held, on the structure from r²SCAN", "program": "dft", "known_error": "In our tests of HSE06 on 19 crystals without moments, the electronic permittivity was typically 2% from the measured one, and at worst 35% too low."}, "notes": ["The indices and the reflectance, at normal incidence, hold well below the gap and above the vibrations, and the polarisability is by Clausius and Mossotti's relation. A single permittivity is a mean over directions, and the single index and the reflectance follow from the mean electronic permittivity. The principal indices are listed lowest first, and the birefringence is their spread.", "Tensors have x along a and y in the plane of a and b, and a Born tensor is that of the atom at its site's listed position, with a row for each direction of the field. An element's sites are numbered in the structure's order.", "The structure's stability wasn't tested in HSE06.", "The values leave out spin–orbit coupling."], "caution": "Some of these results are doubtful; see the notes after them.", "structure": {"cell": {"a": 5.847, "b": 6.733, "c": 5.474}, "sites": [["Zn", "4a", 0.0827, 0.125, 0], ["Sn", "4a", 0.088, 0.6249, 0.0004], ["N", "4a", 0.08, 0.1243, 0.3749], ["N", "4a", 0.0825, 0.6256, 0.3795]], "relaxed_in": "r²SCAN", "starting_structure": "a calculated one from the Materials Project"}, "values": {"electronic_permittivity": 6.25, "refractive_index": 2.5, "principal_refractive_indices": [2.475, 2.497, 2.528], "birefringence": 0.053, "reflectance_below_the_gap": 0.184, "electronic_polarisability_Å3_per_formula_unit": 8.19, "electronic_permittivity_tensor": [[6.24, 0, 0], [0, 6.13, 0], [0, 0, 6.39]], "born_charges_e": [{"site": "Zn", "mean": 2.09, "tensor": [[2.01, 0.16, 0.06], [-0.07, 2.12, 0.16], [-0.1, -0.13, 2.14]]}, {"site": "Sn", "mean": 3.34, "tensor": [[3.36, -0.28, -0.04], [0.17, 3.16, -0.28], [0.17, 0.24, 3.49]]}, {"site": "N1", "mean": -2.72, "tensor": [[-2.88, 0.14, -0.01], [0.24, -2.65, -0.05], [0.03, -0.03, -2.62]]}, {"site": "N2", "mean": -2.72, "tensor": [[-2.49, 0.02, 0.06], [-0.14, -2.64, 0.19], [0.08, 0.18, -3.02]]}]}, "ground_state": {"method": "r²SCAN", "program": "dft", "energy_above_hull_meV_per_atom": 0, "magnetic_order": "none"}, "notes_on_the_results": {"notes": ["Those differ slightly, which adds to the error of any difference between the runs, and can by itself fail a check.", "The field's first k-mesh was too coarse, so HSE06's response is from a finer one.", "Where the gap without exact exchange is narrow or closed, as it is here, HSE06's electronic permittivity can be far off.", "The remaining notes are on the crystal's structure and ground state.", "At its size, the gap in r²SCAN is typically 20 to 40% too narrow, by our tests, and can be under half the real one."]}, "run_times": {"this_property": ["HSE06 single point (16 atoms, 36 k-points): 12 s on 16 vCPUs (AMD EPYC).", "HSE06 DFPT permittivity and Born charges with their ground state (16 atoms, 36 k-points): 18 min on 16 vCPUs (Intel Xeon).", "HSE06 DFPT permittivity and Born charges with their ground state (16 atoms, 180 k-points, further k-points of its own for the field's response): 9.5 min on 32 vCPUs (Intel Xeon).", "Together these used 9.8 vCPU-hours."]}}